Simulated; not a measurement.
{"series": "β-Hydride elimination from X in BH2X, in the gas", "what_changes": "the ligand X", "about": "These values are gathered from the members' own records, and the series may have further members that aren't given here. A pair of members is compared in the methods that have both. The methods disagree on it if two put it in opposite orders, each by more than any stated margin, and it's otherwise too close to tell if one is within that margin. Signs are counted likewise. A percentage is null where the mean size is within the margin. Agreement between methods doesn't show that they're right.", "quantities": [{"quantity": "the reaction's enthalpy at 298 K, in kJ/mol", "methods_and_checks": ["Single points, in Gaussian bases, on PBE0-D3(BJ) structures, with shared vibrational and spin–orbit terms. CCSD(T) is in a triple-zeta basis, with MP2's correction to quadruple zeta. A member may never have been made. The check that follows covers only the members that are marked as within it. On 16 measured enthalpies of reductive elimination (of H2, CH4, SiH4 or a halogen, mostly from groups 13 and 14), ωB97M-V is off by a mean of 11 kJ/mol (3.7%), and passes the marks that were set beforehand."], "members": [{"member": "BH2Et (X = Et)", "ωB97M-V": 142.0, "PBE0-D3(BJ)": 158.3, "r²SCAN-D4": 150.2, "ωB97M(2)": 141.1, "CCSD(T)": 133.4}, {"member": "BH2(nPr) (X = nPr, propyl)", "ωB97M-V": 130.7, "PBE0-D3(BJ)": 144.2, "r²SCAN-D4": 136.0, "ωB97M(2)": 130.1, "CCSD(T)": 123.7}, {"member": "BH2(iPr) (X = iPr, isopropyl)", "ωB97M-V": 126.4, "PBE0-D3(BJ)": 139.6, "r²SCAN-D4": 131.4, "ωB97M(2)": 126.0, "CCSD(T)": 119.6}, {"member": "BH2(iBu) (X = iBu, isobutyl)", "ωB97M-V": 123.1, "PBE0-D3(BJ)": 134.2, "r²SCAN-D4": 126.1, "ωB97M(2)": 122.6, "CCSD(T)": 117.3}, {"member": "BH2(tBu) (X = tBu, tert-butyl)", "ωB97M-V": 114.0, "PBE0-D3(BJ)": 124.3, "r²SCAN-D4": 117.1, "ωB97M(2)": 114.6, "CCSD(T)": 109.8}, {"member": "BH2(vinyl) (X = vinyl, vinyl)", "ωB97M-V": 206.9, "PBE0-D3(BJ)": 230.2, "r²SCAN-D4": 221.4, "ωB97M(2)": 202.8, "CCSD(T)": 198.3}, {"member": "BH2(NHMe) (X = NHMe, methylamido)", "ωB97M-V": 268.5, "PBE0-D3(BJ)": 284.8, "r²SCAN-D4": 277.8, "ωB97M(2)": 268.8, "CCSD(T)": 260.6}, {"member": "BH2(NMe2) (X = NMe2, dimethylamido)", "ωB97M-V": 260.4, "PBE0-D3(BJ)": 274.0, "r²SCAN-D4": 266.4, "ωB97M(2)": 261.7, "CCSD(T)": 254.8}, {"member": "BH2(NEtMe) (X = NEtMe, ethylmethylamido)", "ωB97M-V": 238.7, "PBE0-D3(BJ)": 249.6, "r²SCAN-D4": 241.0, "ωB97M(2)": 240.2, "CCSD(T)": 235.5}, {"member": "BH2(NEt2) (X = NEt2, diethylamido)", "ωB97M-V": 236.6, "PBE0-D3(BJ)": 247.3, "r²SCAN-D4": 238.3, "ωB97M(2)": 237.6, "CCSD(T)": 233.3}, {"member": "BH2(NiPr2) (X = NiPr2, diisopropylamido)", "ωB97M-V": 230.6, "PBE0-D3(BJ)": 238.3, "r²SCAN-D4": 229.2, "ωB97M(2)": 230.9, "CCSD(T)": 227.3}, {"member": "BH2(OMe) (X = OMe, methoxo)", "ωB97M-V": 241.4, "PBE0-D3(BJ)": 252.4, "r²SCAN-D4": 249.2, "ωB97M(2)": 239.9, "CCSD(T)": 236.9}, {"member": "BH2(OEt) (X = OEt, ethoxo)", "ωB97M-V": 217.4, "PBE0-D3(BJ)": 225.6, "r²SCAN-D4": 221.0, "ωB97M(2)": 217.2, "CCSD(T)": 216.3}, {"member": "BH2(OiPr) (X = OiPr, isopropoxo)", "ωB97M-V": 204.2, "PBE0-D3(BJ)": 210.4, "r²SCAN-D4": 205.7, "ωB97M(2)": 205.1, "CCSD(T)": 205.2}], "agreement": {"margin": 4.0, "all methods": {"on_each_member's_sign": {"agree": 14, "disagree": 0}, "on_each_pair's_order": {"agree": 85, "disagree": 2, "too_close_to_tell": 4}}, "PBE0-D3(BJ) against ωB97M-V": {"on_each_member's_sign": {"agree": 14, "disagree": 0}, "on_each_pair's_order": {"agree": 86, "disagree": 1, "too_close_to_tell": 4}, "mean_difference": 12.3, "mean_absolute_difference_as_percent_of_the_mean_size": 6.3, "mean_absolute_difference_in_changes_between_members_as_percent_of_their_mean_size": 7.4}, "r²SCAN-D4 against ωB97M-V": {"on_each_member's_sign": {"agree": 14, "disagree": 0}, "on_each_pair's_order": {"agree": 86, "disagree": 0, "too_close_to_tell": 5}, "mean_difference": 4.99, "mean_absolute_difference_as_percent_of_the_mean_size": 2.7, "mean_absolute_difference_in_changes_between_members_as_percent_of_their_mean_size": 7.0}, "ωB97M(2) against ωB97M-V": {"on_each_member's_sign": {"agree": 14, "disagree": 0}, "on_each_pair's_order": {"agree": 86, "disagree": 0, "too_close_to_tell": 5}, "mean_difference": -0.164, "mean_absolute_difference_as_percent_of_the_mean_size": 0.5, "mean_absolute_difference_in_changes_between_members_as_percent_of_their_mean_size": 2.4}, "CCSD(T) against ωB97M-V": {"on_each_member's_sign": {"agree": 14, "disagree": 0}, "on_each_pair's_order": {"agree": 86, "disagree": 0, "too_close_to_tell": 5}, "mean_difference": -4.92, "mean_absolute_difference_as_percent_of_the_mean_size": 2.6, "mean_absolute_difference_in_changes_between_members_as_percent_of_their_mean_size": 5.1}}}, {"quantity": "the saddle point's enthalpy over the separate reactants at 298 K, in kJ/mol", "methods_and_checks": ["Single points, in Gaussian bases, on PBE0-D3(BJ) structures, with shared vibrational and spin–orbit terms. CCSD(T) is in a triple-zeta basis, with MP2's correction to quadruple zeta. A member may never have been made. The check that follows covers only the members that are marked as within it. A check on 9 measured activation energies (of β-hydride elimination from alkyls of B, Al and Ga, and of the decay of SiH4, Si2H6 and GeH4) missed its marks, as only 5 gave a saddle in PBE0. With ωB97M-V added for such saddles, 9 of the same cases give one, and ωB97M-V is off by a mean of 10 kJ/mol (6.3%), and most on Si2H6, whose saddle lies under its products. Its changes between like molecules are 83% off, and too few are clear for a verdict."], "members": [{"member": "BH2(iBu) (X = iBu, isobutyl)", "note": "It's within the check. PBE0-D3(BJ) gave no saddle here that could be followed down to both sides, so for this barrier the structures and vibrations of the saddle and the reactants are ωB97M-V's. In enthalpy the saddle lies below the separate products, so parting those takes more than this barrier.", "ωB97M-V": 59.5, "PBE0-D3(BJ)": 50.3, "r²SCAN-D4": 44.1, "ωB97M(2)": 62.8, "CCSD(T)": 66.1}, {"member": "BH2(vinyl) (X = vinyl, vinyl)", "note": "PBE0-D3(BJ) gave no saddle here that could be followed down to both sides, so for this barrier the structures and vibrations of the saddle and the reactants are ωB97M-V's. In enthalpy the saddle lies below the separate products, so parting those takes more than this barrier.", "ωB97M-V": 170.1, "PBE0-D3(BJ)": 167.1, "r²SCAN-D4": 161.9, "ωB97M(2)": 175.4, "CCSD(T)": 178.4}, {"member": "BH2(NHMe) (X = NHMe, methylamido)", "note": "In enthalpy the saddle lies below the separate products, so parting those takes more than this barrier.", "ωB97M-V": 236.8, "PBE0-D3(BJ)": 234.5, "r²SCAN-D4": 227.3, "ωB97M(2)": 240.1, "CCSD(T)": 239.1}, {"member": "BH2(NMe2) (X = NMe2, dimethylamido)", "note": "PBE0-D3(BJ) gave no saddle here that could be followed down to both sides, so for this barrier the structures and vibrations of the saddle and the reactants are ωB97M-V's. In enthalpy the saddle lies below the separate products, so parting those takes more than this barrier.", "ωB97M-V": 231.4, "PBE0-D3(BJ)": 230.5, "r²SCAN-D4": 222.5, "ωB97M(2)": 235.3, "CCSD(T)": 234.7}, {"member": "BH2(NEtMe) (X = NEtMe, ethylmethylamido)", "note": "In enthalpy the saddle lies below the separate products, so parting those takes more than this barrier.", "ωB97M-V": 206.4, "PBE0-D3(BJ)": 204.6, "r²SCAN-D4": 195.6, "ωB97M(2)": 210.6, "CCSD(T)": 212.2}, {"member": "BH2(NEt2) (X = NEt2, diethylamido)", "note": "In enthalpy the saddle lies below the separate products, so parting those takes more than this barrier.", "ωB97M-V": 206.0, "PBE0-D3(BJ)": 199.6, "r²SCAN-D4": 190.8, "ωB97M(2)": 210.9, "CCSD(T)": 212.7}, {"member": "BH2(NiPr2) (X = NiPr2, diisopropylamido)", "note": "In enthalpy the saddle lies below the separate products, so parting those takes more than this barrier.", "ωB97M-V": 186.4, "PBE0-D3(BJ)": 181.3, "r²SCAN-D4": 172.4, "ωB97M(2)": 190.3, "CCSD(T)": 193.3}, {"member": "BH2(OMe) (X = OMe, methoxo)", "note": "PBE0-D3(BJ) gave no saddle here that could be followed down to both sides, so for this barrier the structures and vibrations of the saddle and the reactants are ωB97M-V's. In enthalpy the saddle lies below the separate products, so parting those takes more than this barrier.", "ωB97M-V": 235.2, "PBE0-D3(BJ)": 236.1, "r²SCAN-D4": 229.7, "ωB97M(2)": 237.1, "CCSD(T)": 238.6}, {"member": "BH2(OEt) (X = OEt, ethoxo)", "note": "In enthalpy the saddle lies below the separate products, so parting those takes more than this barrier.", "ωB97M-V": 201.2, "PBE0-D3(BJ)": 196.4, "r²SCAN-D4": 188.9, "ωB97M(2)": 205.0, "CCSD(T)": 209.3}, {"member": "BH2(OiPr) (X = OiPr, isopropoxo)", "note": "In enthalpy the saddle lies below the separate products, so parting those takes more than this barrier.", "ωB97M-V": 182.5, "PBE0-D3(BJ)": 180.0, "r²SCAN-D4": 172.5, "ωB97M(2)": 187.6, "CCSD(T)": 192.6}], "agreement": {"margin": 4.0, "all methods": {"on_each_member's_sign": {"agree": 10, "disagree": 0}, "on_each_pair's_order": {"agree": 38, "disagree": 0, "too_close_to_tell": 7}}, "PBE0-D3(BJ) against ωB97M-V": {"on_each_member's_sign": {"agree": 10, "disagree": 0}, "on_each_pair's_order": {"agree": 39, "disagree": 0, "too_close_to_tell": 6}, "mean_difference": -3.51, "mean_absolute_difference_as_percent_of_the_mean_size": 1.9, "mean_absolute_difference_in_changes_between_members_as_percent_of_their_mean_size": 6.5}, "r²SCAN-D4 against ωB97M-V": {"on_each_member's_sign": {"agree": 10, "disagree": 0}, "on_each_pair's_order": {"agree": 40, "disagree": 0, "too_close_to_tell": 5}, "mean_difference": -11.0, "mean_absolute_difference_as_percent_of_the_mean_size": 5.7, "mean_absolute_difference_in_changes_between_members_as_percent_of_their_mean_size": 7.3}, "ωB97M(2) against ωB97M-V": {"on_each_member's_sign": {"agree": 10, "disagree": 0}, "on_each_pair's_order": {"agree": 41, "disagree": 0, "too_close_to_tell": 4}, "mean_difference": 3.96, "mean_absolute_difference_as_percent_of_the_mean_size": 2.1, "mean_absolute_difference_in_changes_between_members_as_percent_of_their_mean_size": 2.2}, "CCSD(T) against ωB97M-V": {"on_each_member's_sign": {"agree": 10, "disagree": 0}, "on_each_pair's_order": {"agree": 39, "disagree": 0, "too_close_to_tell": 6}, "mean_difference": 6.15, "mean_absolute_difference_as_percent_of_the_mean_size": 3.2, "mean_absolute_difference_in_changes_between_members_as_percent_of_their_mean_size": 5.6}}}]}